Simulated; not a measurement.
{"formula": "DyCo(CN)6·4H2O", "space_group": "Cmcm", "property": "dielectric response", "method": {"name": "r²SCAN perturbation theory for the field, and r²SCAN+rVV10 finite displacements for the vibrations, at 0 K", "program": "our DFT code", "known_error": "In our tests against measurements, in r²SCAN, electronic permittivities under 5, in transition metals' compounds, were typically 10% off (4 crystals), and static ones under 20 were 4% off (85, mostly measured at room temperature); in oxides with 4f in the core, three electronic ones were within 7% and four static ones under 30 were 1 to 22% off, but no tested crystal was molecular or hydrogen-bonded."}, "notes": ["Harmonic stretches of bonds to H lie several per cent above the real ones.", "Any group that turns in the real crystal, and would add to the static permittivity, is held here in one orientation.", "The indices and the reflectance, at normal incidence, hold well below the gap and above the vibrations, and the polarisability is by Clausius and Mossotti's relation. A single permittivity is a mean over directions, and the single index and the reflectance follow from the mean electronic permittivity. The principal indices are listed lowest first, and the birefringence is their spread.", "Tensors have x along a and y in the plane of a and b, and a Born tensor is that of the atom at its site's listed position, with a row for each direction of the field. An element's sites are numbered in the structure's order.", "The listed frequencies are harmonic, at Γ and transverse, with each degenerate set given once. Stability away from Γ wasn't calculated.", "The remaining notes are on the crystal's structure and ground state.", "Dy is calculated as trivalent, with its 4f electrons held in the core, so their moment and levels are left out. Its PAW file is pslibrary's, regenerated with an added f projector that was set by agreement with VASP.", "The gap in r²SCAN+rVV10 is usually too narrow, but the 4f levels that are left out, above all Pr's and Tb's, can really lie inside a wide gap, and make the real one narrower still.", "r²SCAN puts the magnetic metals Cr, Fe and Co too low in energy beside many of their compounds, so this crystal's energy above the hull may be too high."], "structure": {"cell": {"a": 7.26, "b": 12.423, "c": 13.37}, "sites": [["Dy", "4c", 0, 0.3237, 0.25], ["Co", "4a", 0, 0, 0], ["C", "8f", 0, 0.1366, 0.0564], ["C", "16h", 0.1827, 0.0443, 0.5887], ["O", "8f", 0, 0.345, 0.6014], ["O", "8g", 0.2456, 0.7114, 0.25], ["N", "8f", 0, 0.222, 0.0917], ["N", "16h", 0.2009, 0.4263, 0.1414], ["H", "8f", 0, 0.3143, 0.5344], ["H", "8f", 0, 0.4224, 0.5934], ["H", "16h", 0.1716, 0.306, 0.691]], "relaxed_in": "r²SCAN+rVV10", "starting_structure": "a measured one from the Crystallography Open Database"}, "values": {"static_permittivity": 4.56, "electronic_permittivity": 2.72, "ionic_permittivity": 1.85, "refractive_index": 1.65, "principal_refractive_indices": [1.64, 1.647, 1.66], "birefringence": 0.021, "reflectance_below_the_gap": 0.06, "electronic_polarisability_Å3_per_formula_unit": 26.2, "static_permittivity_tensor": [[5.1, 0, 0], [0, 4.56, 0], [0, 0, 4.03]], "electronic_permittivity_tensor": [[2.76, 0, 0], [0, 2.71, 0], [0, 0, 2.69]], "born_charges_e": [{"site": "Dy", "mean": 4.36, "tensor": [[4.4, 0, 0], [0, 4.05, 0], [0, 0, 4.62]]}, {"site": "Co", "mean": -1.13, "tensor": [[-1.13, 0, 0], [0, -1.18, 0.04], [0, -0.06, -1.06]]}, {"site": "C1", "mean": 0.64, "tensor": [[0.36, 0, 0], [0, 1.15, 0.31], [0, 0.32, 0.42]]}, {"site": "C2", "mean": 0.59, "tensor": [[0.79, 0.19, 0.39], [0.18, 0.37, 0.13], [0.37, 0.13, 0.59]]}, {"site": "O1", "mean": -0.96, "tensor": [[-1.07, 0, 0], [0, -0.85, -0.13], [0, -0.01, -0.97]]}, {"site": "O2", "mean": -1.18, "tensor": [[-1.28, -0.28, 0], [-0.24, -0.98, 0], [0, 0, -1.3]]}, {"site": "N1", "mean": -1.15, "tensor": [[-0.54, 0, 0], [0, -1.77, -0.58], [0, -0.49, -1.13]]}, {"site": "N2", "mean": -1.13, "tensor": [[-1.43, -0.41, 0.66], [-0.41, -0.82, 0.37], [0.68, 0.39, -1.14]]}, {"site": "H1", "mean": 0.5, "tensor": [[0.36, 0, 0], [0, 0.63, 0.41], [0, 0.27, 0.51]]}, {"site": "H2", "mean": 0.45, "tensor": [[0.61, 0, 0], [0, 0.51, 0.05], [0, -0.01, 0.23]]}, {"site": "H3", "mean": 0.59, "tensor": [[0.6, -0.06, 0.39], [-0.04, 0.39, -0.2], [0.27, -0.14, 0.78]]}], "infrared_active_frequencies_cm-1": [54, 81, 104, 126, 134, 136, 142, 142, 155, 166, 169, 172, 189, 204, 211, 214, 218, 233, 238, 249, 258, 297, 343, 391, 399, 405, 419, 460, 463, 466, 469, 470, 474, 475, 479, 492, 530, 597, 599, 601, 606, 609, 692, 701, 750, 792, 1614, 1614, 1651, 1709, 2189, 2190, 2213, 2214, 2223, 3423, 3464, 3493, 3608, 3615, 3744, 3745], "permittivity_that_each_adds": [0.04, 0.06, 0.0, 0.0, 0.17, 0.12, 0.01, 0.11, 0.0, 0.05, 0.16, 0.07, 0.17, 0.03, 0.01, 0.06, 0.0, 0.02, 0.04, 0.07, 0.0, 0.02, 0.14, 0.01, 0.02, 0.02, 0.01, 0.01, 0.03, 0.0, 0.0, 0.01, 0.04, 0.01, 0.02, 0.0, 0.11, 0.0, 0.01, 0.0, 0.0, 0.0, 0.01, 0.04, 0.06, 0.01, 0.0, 0.0, 0.01, 0.0, 0.0, 0.01, 0.01, 0.01, 0.0, 0.01, 0.0, 0.02, 0.0, 0.0, 0.0, 0.0], "other_optical_frequencies_cm-1": [48, 52, 72, 74, 76, 87, 95, 113, 116, 118, 124, 129, 129, 135, 140, 142, 150, 153, 157, 165, 181, 193, 202, 211, 218, 234, 237, 256, 261, 265, 308, 315, 318, 348, 351, 355, 358, 361, 362, 363, 391, 398, 416, 423, 461, 467, 470, 481, 484, 485, 493, 498, 506, 507, 508, 508, 513, 516, 519, 519, 532, 559, 598, 647, 652, 691, 702, 750, 785, 794, 798, 1618, 1621, 1651, 1710, 2204, 2205, 2211, 2220, 2222, 2253, 2253, 3423, 3447, 3447, 3458, 3515, 3603, 3613, 3744, 3745], "highest_polar_longitudinal_frequency_cm-1": 3751}, "ground_state": {"method": "r²SCAN+rVV10", "program": "our DFT code", "energy_above_hull_meV_per_atom": 204, "magnetic_order_without_4f_moments": "none"}, "notes_on_the_results": {"notes": ["Of the 1.85 that the ions add to the mean permittivity, 0.17 comes from the vibration at 134 cm⁻¹ (kinetic energy 36% O, 20% Co, 18% C, 13% Dy and 11% N), 0.17 from that at 189 cm⁻¹ (62% O and 12% Dy) and 0.16 from that at 169 cm⁻¹ (40% Dy, 22% N, 16% Co and 11% O). The polar vibrations' mean frequency, weighted by what each adds and taken over inverse squares, is 184 cm⁻¹. That leaves out those under 81 cm⁻¹, which together add only 0.04.", "The lowest optical vibration's kinetic energy is 36% N, 32% O, 17% Dy and 12% C, and the highest one's 93% H.", "The structure's symmetry forbids piezoelectricity."]}, "run_times": {"this_property": ["Our DFT code, r²SCAN+rVV10 finite-difference Γ-point phonons with their ground state (52 atoms, 16 k-points): 3.2 h on 16 vCPUs (Intel Xeon).", "Our DFT code, r²SCAN DFPT permittivity and Born charges with their ground state (52 atoms, 16 k-points): 2.3 min on 16 vCPUs (AMD EPYC).", "Together these used 52 vCPU-hours."]}}